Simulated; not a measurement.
{"step": "CH3O* → HCHO* + H*", "face": "Ir(111)", "about": "Part of a network of reactions for the thermal atomic layer deposition of Ir on itself. The slab was cut from the crystal at rev-vdW-DF2's lattice (a = 3.859 Å), and is 11.1 Å thick, with its lowest 67% of atoms held. In rev-vdW-DF2's tests of this slab with Cl, CO and an adatom, a finer k-mesh than the energies' moved an energy of adsorption by up to 0.02 eV (1.0%), a wider cell (where the site was the same) by 0.05 eV (2.3%), and more held layers by 0.06 eV (2.9%), where the percentages are of those energies' mean size.", "method": "Plane-wave PAW DFT in our DFT code. rev-vdW-DF2 made the structures and vibrations, from starts that learned potentials proposed, and r²SCAN+rVV10, optB88-vdW and RPBE are single points on those structures. optB88-vdW is close kin to rev-vdW-DF2, so their agreement shows little, and RPBE has no dispersion, so it binds large fragments too weakly. A star marks what is adsorbed. Each fragment is alone in its cell on a clean face, where a film that grows is crowded and rough. Energies are electronic, with no zero-point energy unless they say so. The slab is Ir96, with its lowest 64 atoms held, in a cell of 1.03 nm² by 27.5 Å, with a dipole correction. Its k-mesh is 2×2 shifted for structures and 3×3 shifted for energies, which are extrapolated from a Gaussian smearing of 0.2 eV. Each energy had a search for lower electronic states. rev-vdW-DF2's also tested for a magnet, and the other methods have spin only where it found one. Wavenumbers are with the slab held still, so by the reduced mass the stretch of a bond to one of its atoms is too low, by up to about half where that atom is much the lighter. Reactants and products are each at their lowest found, and apart, from runs that aren't among those timed here. Atoms count as bonded within 1.22 times the sum of their covalent radii plus 0.1 Å, and hollows of different stacking aren't told apart.", "search": "The learned potential PET-MAD began 18 scans and 40 guesses with the bonds half made, and refined the lowest, which it also tried at 24 other places. DFT tried 2 of the lowest paths, and a lower one may exist. Moves between sites and conformers are taken to be faster than the step. One calculator jumped between all these structures, which is the likely cause of any warning on its trajectory's energy.", "known_errors": ["Against 15 barriers of small molecules on Ru, Rh, Ir and NiAl, derived from measurements (three are those of functionals that match molecular beams, one of them RPBE), the mean absolute error was 0.41 eV (46% of the mean size) in rev-vdW-DF2, 0.50 (55%) in r²SCAN+rVV10, 0.35 (39%) in optB88-vdW and 0.16 (18%) in RPBE. On average rev-vdW-DF2 put the 7 from the gas 0.56 eV (77%) too low, the 5 splittings on the surface 0.29 eV (31%) too low and the 3 recombinations 0.28 eV (22%) too high. In rev-vdW-DF2, 29 differences between them of over 0.2 eV (0.87 on average) were 58% off, and 86% had the right sign. So rev-vdW-DF2 missed our pass mark (0.2 eV and 25%, with differences under 50% off and 85% right in sign). RPBE met it. Trends between faces are barely tested. No measured case had a halogen, a precursor or a large ligand, or was on Mo or a silicide.", "A random 162 steps were searched again on PET-MAD alone, about three times as hard and from another seed. In rev-vdW-DF2 its top was over 0.1 eV lower (about 14% of a typical barrier) in 24, and that much higher in 11. Only 10 of the lower ones were converged saddles that lead to the products, and those were at most 0.5 eV lower.", "As a test of the program alone, VASP made r²SCAN+rVV10 single points on the same structures for 1099 steps of smaller fragments without spin. Its barriers differed from our DFT code's by a mean 0.004 eV (0.6% of their mean size), and by at most 0.03."], "outcome": "The top is a saddle that was converged on DFT's forces, with a negative curvature along its mode. DFT relaxations from its two sides gave the structures before and after it. Those could stop at 0.05 eV/Å, so either may be a shelf and no true minimum.", "top_above_the_reactants_eV": {"rev-vdW-DF2": 0.3, "r²SCAN+rVV10": 0.3, "optB88-vdW": 0.33, "RPBE": 0.28, "range": "0.05 eV, 17% of their mean size (0.03 eV without RPBE)"}, "reaction_energy_eV": {"rev-vdW-DF2": -0.37, "r²SCAN+rVV10": -0.44, "optB88-vdW": -0.31, "RPBE": -0.26, "range": "0.18 eV, 52% of their mean size (0.13 eV without RPBE)", "signs": "agree"}, "rates": {"about": "By transition-state theory, at kT/h over the highest in free energy of the top and the two sides, with no tunnelling, diffusion or count of equivalent paths. Where two fragments meet, a constant is per site, and is to be multiplied by both coverages. The adsorbate's atoms vibrate harmonically on a rigid slab, with imaginary modes and those under 50 cm⁻¹ raised to that, which understates the entropy of what is loosely bound.", "°C": [200, 300, 400], "forward": {"rev-vdW-DF2_zero_point_change_to_the_top_eV": -0.17, "rev-vdW-DF2_prefactor_over_the_top_at_300_°C_per_s": "2.6e+12", "log10_rate_constant_per_s": {"rev-vdW-DF2": [11.0, 11.3, 11.5], "r²SCAN+rVV10": [11.0, 11.3, 11.5], "optB88-vdW": [10.7, 11.0, 11.3], "RPBE": [11.2, 11.4, 11.6], "range": [0.5, 0.4, 0.3], "range_without_RPBE": [0.3, 0.3, 0.2]}}, "backward": {"rev-vdW-DF2_zero_point_change_to_the_top_eV": -0.05, "rev-vdW-DF2_prefactor_over_the_top_at_300_°C_per_s": "1.8e+13", "log10_rate_constant_per_s": {"rev-vdW-DF2": [6.6, 7.8, 8.7], "r²SCAN+rVV10": [5.9, 7.2, 8.2], "optB88-vdW": [6.9, 8.1, 8.9], "RPBE": [8.0, 9.0, 9.6], "range": [2.1, 1.8, 1.4], "range_without_RPBE": [1.0, 0.9, 0.7]}}}, "in_rev-vdW-DF2": {"apart": {"CH3O*": "O to 3 Ir", "HCHO*": "C to 1 Ir; O to 2 Ir", "H*": "H to 1 Ir"}, "along_the_path": {"before": {"eV_against_the_top_on_the_structures_mesh": -0.26, "parting_C1–H3_Å": 1.11, "bonded": "O to 1 Ir"}, "top": {"eV_against_the_top_on_the_structures_mesh": 0.0, "parting_C1–H3_Å": 1.66, "bonded": "H to 1 Ir; O to 1 Ir"}, "after": {"eV_against_the_top_on_the_structures_mesh": -0.2, "parting_C1–H3_Å": 2.83, "bonded": "H to 1 Ir; O to 1 Ir"}}, "at_the_top": {"bonds_to_the_slab_Å": {"H3–Ir(s)": [1.68], "O5–Ir(s)": [2.09]}, "own_bonds_Å": {"C1–H2": 1.1, "C1–H4": 1.11, "C1–O5": 1.27}, "bader_charge_e": -0.2, "bader_charges_e": {"C1": 0.78, "H2": 0.08, "H3": -0.09, "H4": 0.07, "O5": -1.04}, "work_function_eV": {"clean": 5.75, "with_it": 5.16}, "d_band_centre_of_the_bonded_atoms_when_clean_eV": -2.13, "largest_move_of_a_slab_atom_Å": 0.08, "wavenumbers_cm-1": "475i 105 166 241 324 374 524 737 1029 1154 1320 1456 1681 2834 2975", "structure_Å": "C1 0.00 0.00 2.63; H2 0.16 -0.57 3.56; H3 -0.26 -1.38 1.74; H4 -1.02 0.36 2.42; O5 1.01 0.60 2.15; Ir(s) -0.38 -1.47 0.07; Ir(s) 1.00 0.92 0.08"}}, "run_times": ["a search for a fragment's poses with the learned potential PET-MAD (101 atoms): 302 s on 16 vCPUs (AMD EPYC).", "a search for a step's saddles with the learned potential PET-MAD (101 atoms): 943 s on 16 vCPUs (AMD EPYC).", "rev-vdW-DF2 search for a saddle and its ends in our DFT code, with the learned potential PET-MAD choosing the steps (101 atoms): 937 s on 16 vCPUs (AMD EPYC).", "rev-vdW-DF2 relaxation of a slab in our DFT code (96 atoms): 58 s on 16 vCPUs (AMD EPYC).", "rev-vdW-DF2 single point on a slab in our DFT code, with a search for lower electronic states, 3 runs (96 to 101 atoms): 30 to 457 s each on 16 vCPUs (AMD EPYC).", "r²SCAN+rVV10 single point on a slab in our DFT code, with a search for lower electronic states, 2 runs (96 to 101 atoms): 205 to 206 s each on 16 vCPUs (AMD EPYC).", "optB88-vdW single point on a slab in our DFT code, with a search for lower electronic states, 2 runs (96 to 101 atoms): 52 to 62 s each on 16 vCPUs (AMD EPYC).", "RPBE single point on a slab in our DFT code, with a search for lower electronic states, 2 runs (96 to 101 atoms): 39 to 55 s each on 16 vCPUs (AMD EPYC).", "rev-vdW-DF2 force constants of an adsorbate by finite differences in our DFT code (101 atoms): 581 s on 16 vCPUs (AMD EPYC)."]}